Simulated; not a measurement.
{"formula": "La3CuAu2", "space_group": "Cmmm", "property": "orbital make-up of the electronic states", "method": {"name": "r²SCAN, with Löwdin's projections of the states", "program": "our DFT code", "known_error": "In our tests on 61 crystals, our DFT code and VASP agreed within 0.05 eV on a centre and 1 point on a share nine times in ten, but another choice of orbitals often changes a share by 10 to 60% of itself, and typically moves a centre by 0.1 eV, or by 0.3 for an early metal's d and 0.7 for a metal's p."}, "notes": ["Our DFT code projects the states on free atoms' orbitals, made orthogonal by Löwdin's method, and our own script averages over energy, so counts and shares are approximate.", "A shell's centre is the mean energy of the middle 80% of its filled states, over all its element's atoms, and its marks are the means around their 10% and 90% points. Its count includes its share of the bonds, so a formally empty shell has one too.", "Energies are from the Fermi level, and states are counted down to −12 eV, or −17 for La 5d. A shell may have gaps between its marks, so its centre is a mean and needn't be a level. Weight in a distant band can pull a mark far out, and the centre too.", "Densities of states are of both spins, and are converged to about 5%, except beside narrow peaks and in dips. Those at the Fermi level are averaged over about 0.1 eV, so beside a steep edge they take in its tail.", "The rest of the states lies in shells that aren't named, such as most elements' outer s, or in no orbital, as between the atoms. Most metals' empty p shells aren't projected on, so their neighbours' counts and shares take in part of that weight.", "The d shell of La is wide enough to take in part of the neighbours' states, so its weight in the filled states and at the Fermi level can be too high.", "The f shell of La is empty in the free atom, so its count is mixed in from other states, and its weight in the filled states and at the Fermi level depends much on the projection.", "These states are calculated without spin–orbit coupling, which would split Au 5d."], "structure": {"cell": {"a": 5.285, "b": 15.81, "c": 3.749}, "sites": [["La", "2a", 0, 0, 0], ["La", "4i", 0, 0.3366, 0], ["Cu", "2c", 0.5, 0, 0.5], ["Au", "4j", 0, 0.1653, 0.5]], "relaxed_in": "r²SCAN", "starting_structure": "a calculated one from the Alexandria database"}, "values": {"filled_shells": {"La 5d": {"electrons_per_atom": 2.2, "centre_eV": -2.19, "lower_mark_eV": -5.2, "upper_mark_eV": -0.2}, "La 4f": {"electrons_per_atom": 0.2, "centre_eV": -1.82, "lower_mark_eV": -4.9, "upper_mark_eV": -0.1}, "Cu 3d": {"electrons_per_atom": 9.7, "centre_eV": -2.89, "lower_mark_eV": -3.1, "upper_mark_eV": -2.6}, "Au 5d": {"electrons_per_atom": 9.5, "centre_eV": -4.91, "lower_mark_eV": -5.3, "upper_mark_eV": -4.3}}, "states_at_the_fermi_level_per_eV_per_atom": 0.75, "mean_states_per_eV_per_atom_in_ranges_from_the_fermi_level": {"−1.5 to 0 eV": 0.61, "−0.3 to 0 eV": 0.77, "0 to 0.3 eV": 0.88, "0 to 1.5 eV": 1.26}, "shares_at_the_fermi_level_percent": {"La 5d": 62, "La 4f": 9, "Au 5d": 4, "Cu 3d": 2, "the rest": 22}, "states_at_the_fermi_level_per_eV_per_atom_of_its_element": {"La 5d": 0.93, "La 4f": 0.13, "Cu 3d": 0.11, "Au 5d": 0.098}}, "ground_state": {"method": "r²SCAN", "program": "our DFT code", "energy_above_hull_meV_per_atom": 66, "magnetic_order": "none"}, "notes_on_the_results": {"notes": ["Within 1.5 eV of the Fermi level the density of states, per eV and atom and averaged over about 0.1 eV, is highest (2.36) at the upper end of that range. Within 1.5 eV of the Fermi level it is lowest (0.23) at the lower end of that range."]}, "run_times": {"this_property": ["Our DFT code, r²SCAN single point with density of states (6 atoms, 490 k-points, 3,042-point k-mesh for the density of states): 26 s on 16 vCPUs (AMD EPYC)."]}}